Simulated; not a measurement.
{"what": "the Si 2p and O 1s XPS lines at a defect", "defect": "a dangling bond on Si, backed by three Si", "place": "0.6 Å into the Si from interface 1, the upper (001) face of Si under SiO₂", "stack": "ZrO₂/SiO₂ on Si(001)", "series": ["XPS lines: the dangling bond left at site 104 in a stack of HfO₂/SiO₂ on Si(001), and in stacks of the same bonding, by the high-κ layer's share of Zr", "XPS lines: the dangling bonds of one stack, in a stack of ZrO₂/SiO₂ on Si(001)"], "model": "The clean cell has 289 atoms and is 10.9 × 10.9 Å in the plane. It repeats 16 Å of Si, 6 Å of amorphous SiO₂, 10 Å of amorphous ZrO₂ and 6 Å of amorphous SiO₂, with no vacuum. The cell is a periodic stack of 16 Å of Si(001), at its own r²SCAN lattice in the plane, and 10 Å of amorphous ZrO₂, of about 5.5 g/cm³, with 6 Å of amorphous SiO₂ between them on each side. The channel's two faces have 24 Si–O and 4 Si–H bonds, and 2 Si–Si between their own atoms. The film has just enough oxygen to close every shell. The learned potentials NEP89 and PET-MAD melted the film and cooled it over about 160 ps, with restraints that kept the faces' chosen bonds, the layers and a small dipole, and kept it from crystallising. It was chosen from several such quenches for a clean gap and a weak field in the channel, in r²SCAN, as HfO₂/SiO₂ on Si(001), whose elements were then changed. r²SCAN made and undid 12 defects in it, to let it settle, and relaxed its atoms and its period. A real interface has many local structures, and this is only one model.", "method": "XPS binding energies by ΔSCF in VASP 6.6.1, with plane waves to 420 eV and PAW potentials, in the screened hybrid HSE06, the meta-GGA r²SCAN and the GGA PBEsol, each self-consistent. A binding energy is the total energy with one core electron taken from one atom, less the ground state's, with the atoms held. The valence electrons relax about the hole. The hole is spherical and has no spin, and the other core electrons are frozen, so there are no multiplets, spin–orbit splittings, satellites or widths. The structures were relaxed beforehand in our DFT code's HSE06. The runs have the one k-point (¼, ¼, ¼). The electron leaves the cell, and the hole's periodic images are removed by this study's own solution of Komsa and Pasquarello's model, with the layers' calculated optical permittivities. That leaves a lone hole at its nearest interface, with the thick layer on each side going on for ever, and with any layer of under 8.5 Å between them as it is. No layer has free carriers. The defect has the lowest form that a search found near its site, from starts that were built by rule or proposed by learned potentials. It's named as it was built, and its bonds show what it became. Only a few of the added and near atoms have a hole. Most near ones were picked for a bond to an added atom or for the largest change of their potential in our DFT code, so they aren't typical. Each charge has the spin that a search for lower electronic states found in our DFT code, and keeps it with the hole. Of the charges that stayed at the defect, those given are up to three that HSE06 has lowest as the Fermi level crosses the gap of Si, with the one at its top, and the neutral one of a bare O vacancy. None under −4 was tried, and those over +4 only for some impurities and added protons. The defect's own images are removed by that model too, with static permittivities, and its cell is lined up with the clean stack at the far atoms. The PAW files are H, O, Si_GW and Zr_sv. VASP's warning from BRMIX comes once, as a charged cell's run starts from neutral atoms' densities, and is harmless there. Where mixing didn't settle, a run went on by direct minimisation, and any error from FEXCP is that first try's.", "known_errors": "Against measurements, this study's HSE06 values (r²SCAN's at metals) were off on average by 0.32 eV (28.4%) in 55 shifts of atoms at interfaces or defects (with the right sign in 50 of the 51 of 0.3 eV or more), 0.33 eV (12.1%) in 16 shifts between layers (with the right sign in 16 of the 16 of 0.3 eV or more) and 0.42 eV (42% of a typical shift of 1 eV) in 38 lines counted from another element's or from a metal's Fermi level. Our marks are 25% with nine right signs in ten for each of the first two groups, and 0.5 eV for the third. By those, the first misses. Without GeO₂'s values, whose miss led us to change Ge's PAW file, the first group was 0.29 eV (26.6%) off, and the first misses. 49 more measured values have no calculated one. A measured peak's assignment to a bonding is itself often inferred, and some were measured on another shell, as Ga's and Ge's 3d. Of the shifts in the first two groups, Si's 36 were 0.20 eV (10.8%) off; O's 12 were 0.50 eV (32.1%) off. As a test of the frozen core, HSE06's shifts between gas molecules were set against all-electron ΔSCF in PySCF: Si 2p was, on average over 5 shifts, 0.26 eV (12%) too large; O 1s was, on average over 15 shifts, 0.02 eV (1%) off. In r²SCAN, a cell of twice the area moved six shifts in three clean stacks by up to 0.04 eV (4% of a shift of 1 eV), and a 4 × 4 mesh of k-points by up to 0.01. A shift between two layers includes this model's interface dipole. Its error can only be judged from the band offsets, which have the functional's own error too. In our DFT code's HSE06 its barrier for holes from Si into amorphous SiO₂, as a mean over its interfaces, is 0.61 eV (14%) under the median of 4 laboratories' measurements. Over this study's defects the size checks average 0.02, 0.03 and 0.07 eV at charges 0, ±1 and ±2 (about 9, 3 and 6% of the initial-state changes), though far-reaching forms have none. At ±3 and ±4, where few have one, the correction for the defect's images averages 0.4 eV (25%). No higher charge has one, so those are the least sure. ", "notes": ["An unpaired electron splits the lines of the atoms that it lies on, and the values are of the mean.", "A hole and its periodic images can pull an empty level under the filled ones, and the lowest state then has electrons in that level, which sudden photoemission need not put there. Where that happened or was likely, or the run didn't settle, the value is instead that of the state which direct minimisation reaches from the ground state's orbitals, with no empty bands, of which VASP warns. That is so in r²SCAN and PBEsol for O212 in the clean stack, O196 in the clean stack and O142 in the clean stack.", "No value is given where it wasn't run, as r²SCAN's hole had drawn electrons into an empty level. That is so in HSE06 for Si93 in charge 0.", "No value is given where the hole pulls an empty level under the filled ones, and draws electrons into it, which sudden photoemission need not do. That is so in r²SCAN and PBEsol for Si93 in charge 0.", "No value is given where the far atoms' levels don't move as a lone hole would move them, so that its images can't be removed. That is so in PBEsol for O103 in charge 0."], "conventions": "A shift is positive where the binding energy is higher, and counts from a layer's mean line in the clean stack: Si 2p from that of the Si and O 1s from that of the amorphous SiO₂ between interfaces 1 and 2. A mean line is that of the layer's regular inner atoms, with their mean initial state and the mean screening of up to three of them. A shift's initial-state part is that of the core's Kohn–Sham level in the ground state, and its final-state part is the rest, which comes from how the hole is screened. Each binding energy is calculated as a difference from the same line in a gas, and put on an absolute scale by the measured Si 2p at 107.3 eV in SiH₄ (as given in Ozaki, arXiv:1607.05544, 2016) and O 1s at 539.9 eV in H₂O (as given in Huang, J. Chem. Theory Comput., 20, 7990, 2024). A shift uses no measured value. The valence edge of Si is its bulk's, at the layer's middle in the clean stack, in each functional's own bands, and a crystal's includes spin–orbit coupling. Its distance from this cell's last filled level is our DFT code's, with r²SCAN's for PBEsol. A measurement from the Fermi level is higher by that level's height over the edge. An IAO charge is an atom's charge in our DFT code's intrinsic atomic orbitals, in HSE06, without the hole. Atoms keep their numbers in the clean stack. A depth counts from the plane that divides two layers, which an interface's own atoms can lie on either side of. Interface 1 is the upper (001) face of Si under SiO₂. Interface 2 is the first interface of SiO₂ with ZrO₂. Interface 3 is the second interface of SiO₂ with ZrO₂. Interface 4 is the lower (001) face of Si under SiO₂. Added atoms follow the last. A change is an atom's binding energy with the defect, less its own in the clean stack. Places in Å count from the defect's centre, with z across the layers. A size check is what a cell of twice the area, relaxed again, would add to a line's initial-state part, going by the potential at that atom in our DFT code's HSE06. The values don't include it.", "mean_lines_of_the_clean_stack": [{"line": "Si 2p", "layer": "Si", "inner_atoms": 64, "of_which_a_hole_counts_in_the_mean": 1, "shift_eV": "the zero", "Si 2p binding energy from the valence edge of Si, eV": {"HSE06": 99.13, "r²SCAN": 99.28, "PBEsol": 99.59}, "standard_deviation_of_their_initial_state_shifts_in_PBEsol_eV": 0.07, "slope_of_the_layer's_initial_state_shifts_along_z_in_PBEsol_eV_per_nm": 0.03, "part of the line that is screening by the other layers, in the continuum model, eV": 0.02}, {"line": "Si 2p", "layer": "amorphous SiO₂ between interfaces 1 and 2", "inner_atoms": 9, "of_which_a_hole_counts_in_the_mean": 3, "shift_eV": {"HSE06": 3.71, "r²SCAN": 3.8, "PBEsol": 3.41}, "Si 2p binding energy from the valence edge of Si, eV": {"HSE06": 102.83, "r²SCAN": 103.08, "PBEsol": 103.0}, "standard_deviation_of_their_initial_state_shifts_in_PBEsol_eV": 0.22, "slope_of_the_layer's_initial_state_shifts_along_z_in_PBEsol_eV_per_nm": -0.4, "part of the line that is screening by the other layers, in the continuum model, eV": -0.54}, {"line": "O 1s", "layer": "amorphous SiO₂ between interfaces 1 and 2", "inner_atoms": 14, "of_which_a_hole_counts_in_the_mean": 3, "shift_eV": "the zero", "O 1s binding energy from the valence edge of Si, eV": {"HSE06": 531.94, "r²SCAN": 532.26, "PBEsol": 532.42}, "standard_deviation_of_their_initial_state_shifts_in_PBEsol_eV": 0.15, "slope_of_the_layer's_initial_state_shifts_along_z_in_PBEsol_eV_per_nm": -0.4, "part of the line that is screening by the other layers, in the continuum model, eV": -0.54}, {"line": "O 1s", "layer": "amorphous ZrO₂", "inner_atoms": 27, "of_which_a_hole_counts_in_the_mean": 3, "shift_eV": {"HSE06": -1.53, "r²SCAN": -1.6, "PBEsol": -1.51}, "O 1s binding energy from the valence edge of Si, eV": {"HSE06": 530.4, "r²SCAN": 530.66, "PBEsol": 530.91}, "standard_deviation_of_their_initial_state_shifts_in_PBEsol_eV": 0.2, "slope_of_the_layer's_initial_state_shifts_along_z_in_PBEsol_eV_per_nm": 0.16, "part of the line that is screening by the other layers, in the continuum model, eV": 0.01}, {"line": "Si 2p", "layer": "amorphous SiO₂ between interfaces 3 and 4", "inner_atoms": 8, "of_which_a_hole_counts_in_the_mean": 3, "shift_eV": {"HSE06": 3.9, "r²SCAN": 3.99, "PBEsol": 3.58}, "Si 2p binding energy from the valence edge of Si, eV": {"HSE06": 103.03, "r²SCAN": 103.27, "PBEsol": 103.17}, "standard_deviation_of_their_initial_state_shifts_in_PBEsol_eV": 0.51, "slope_of_the_layer's_initial_state_shifts_along_z_in_PBEsol_eV_per_nm": -0.11, "part of the line that is screening by the other layers, in the continuum model, eV": -0.56}, {"line": "O 1s", "layer": "amorphous SiO₂ between interfaces 3 and 4", "inner_atoms": 16, "of_which_a_hole_counts_in_the_mean": 3, "shift_eV": {"HSE06": 0.04, "r²SCAN": 0.03, "PBEsol": 0.01}, "O 1s binding energy from the valence edge of Si, eV": {"HSE06": 531.98, "r²SCAN": 532.29, "PBEsol": 532.43}, "standard_deviation_of_their_initial_state_shifts_in_PBEsol_eV": 0.31, "slope_of_the_layer's_initial_state_shifts_along_z_in_PBEsol_eV_per_nm": -0.11, "part of the line that is screening by the other layers, in the continuum model, eV": -0.55}], "the_same_atoms_in_the_clean_stack": [{"atom": "Si93", "place": "0.5 Å into the Si from interface 1", "bonds_angstrom": {"H104": 1.491, "Si82": 2.368, "Si87": 2.377, "Si92": 2.434}, "iao_charge": 0.07, "Si 2p shift, eV": {"HSE06": 0.25, "r²SCAN": 0.26, "PBEsol": 0.19}, "parts_of_PBEsol's_shift_eV": {"initial_state": -0.02, "final_state": 0.21}}, {"atom": "O103", "place": "1.0 Å into the amorphous SiO₂ from interface 1", "bonds_angstrom": {"Si275": 1.635, "Si92": 1.669}, "bond_angles_degrees": [141], "iao_charge": -0.9, "O 1s shift, eV": {"HSE06": -0.64, "r²SCAN": -0.65, "PBEsol": -0.64}, "parts_of_PBEsol's_shift_eV": {"initial_state": 0.09, "final_state": -0.73}}], "with_the_defect": [{"charge": "0", "net_spin_moment_mu_B": 1, "hirshfeld_spins_in_dft's_HSE06": {"Si93": 0.59}, "Fermi levels at which our DFT code's HSE06 has it lowest of the charges that stayed at the defect, in eV over the valence edge of Si where that layer comes nearest, in a gap of 1.13 eV": [0.0, 0.82], "place": "0.6 Å into the Si from interface 1", "atoms_with_a_hole": [{"atom": "Si93", "which": "0.0 Å from the defect's centre", "place": "0.6 Å into the Si from interface 1", "bonds_angstrom": {"Si82": 2.348, "Si87": 2.359, "Si92": 2.415}, "bond_angles_degrees": [106, 111, 112], "iao_charge": -0.04, "size_check_eV": -0.01}, {"atom": "O103", "which": "3.4 Å from the defect's centre", "place": "1.0 Å into the amorphous SiO₂ from interface 1", "bonds_angstrom": {"Si275": 1.635, "Si92": 1.667}, "bond_angles_degrees": [141], "iao_charge": -0.9, "O 1s shift, eV": {"HSE06": -0.64, "r²SCAN": -0.67}, "change_eV": {"HSE06": -0.01, "r²SCAN": -0.02}, "size_check_eV": 0.0}], "near_atoms_angstrom": {"Si93": [0.0, 0.0, 0.0], "Si82": [-0.79, 1.85, -1.21], "Si87": [1.95, -0.88, -0.99], "Si92": [-1.81, -1.6, 0.07], "Si79": [0.6, -2.18, -2.5], "O103": [-2.58, -1.7, 1.54], "Si74": [-2.11, 0.61, -2.74], "Si84": [-0.82, -3.45, -1.08], "Si83": [-3.42, -0.76, -1.4], "Si90": [-2.45, 3.05, -0.07], "O98": [-3.51, 1.92, 0.45], "Si96": [3.18, -2.52, 0.34], "Si68": [-0.72, -0.83, -3.93], "Si78": [3.26, 0.49, -2.45], "Si77": [0.6, 3.26, -2.49], "O99": [1.99, -3.59, 0.62], "O105": [3.1, 2.73, 1.39]}, "PBEsol's initial-state changes of the near atoms' lines, with no hole, eV": {"Si93 2p": 0.19, "Si82 2p": 0.04, "Si87 2p": 0.06, "Si92 2p": 0.02, "Si79 2p": 0.05, "O103 1s": 0.0, "Si74 2p": 0.03, "Si84 2p": 0.01, "Si83 2p": 0.01, "Si90 2p": 0.02, "O98 1s": 0.01, "Si96 2p": 0.0, "Si68 2p": 0.0, "Si78 2p": 0.01, "Si77 2p": 0.01, "O99 1s": 0.0, "O105 1s": 0.0}}, {"charge": "−1", "net_spin_moment_mu_B": 0, "Fermi levels at which our DFT code's HSE06 has it lowest of the charges that stayed at the defect, in eV over the valence edge of Si where that layer comes nearest, in a gap of 1.13 eV": [0.82, 1.13], "place": "0.2 Å into the Si from interface 1", "atoms_with_a_hole": [{"atom": "Si93", "which": "0.0 Å from the defect's centre", "place": "0.2 Å into the Si from interface 1", "bonds_angstrom": {"Si82": 2.392, "Si87": 2.404, "Si92": 2.435}, "bond_angles_degrees": [97, 100, 102], "iao_charge": -0.32, "Si 2p shift, eV": {"HSE06": -1.24, "r²SCAN": -1.21, "PBEsol": -1.04}, "parts_of_PBEsol's_shift_eV": {"initial_state": -1.0, "final_state": -0.04}, "change_eV": {"HSE06": -1.49, "r²SCAN": -1.46, "PBEsol": -1.23}, "parts_of_PBEsol's_change_eV": {"initial_state": -0.98, "final_state": -0.25}, "size_check_eV": 0.0}, {"atom": "O103", "which": "3.4 Å from the defect's centre", "place": "1.0 Å into the amorphous SiO₂ from interface 1", "bonds_angstrom": {"Si275": 1.622, "Si92": 1.692}, "bond_angles_degrees": [140], "iao_charge": -0.91, "O 1s shift, eV": {"HSE06": -1.18, "r²SCAN": -1.17, "PBEsol": -1.07}, "parts_of_PBEsol's_shift_eV": {"initial_state": -0.35, "final_state": -0.72}, "change_eV": {"HSE06": -0.54, "r²SCAN": -0.52, "PBEsol": -0.44}, "parts_of_PBEsol's_change_eV": {"initial_state": -0.44, "final_state": 0.0}, "size_check_eV": -0.02}], "near_atoms_angstrom": {"Si93": [0.0, 0.0, 0.0], "Si82": [-0.84, 1.64, -1.53], "Si87": [1.76, -0.96, -1.33], "Si92": [-1.8, -1.61, -0.3], "O103": [-2.67, -1.81, 1.14], "Si79": [0.53, -2.29, -2.87], "Si74": [-2.18, 0.51, -3.11], "Si90": [-2.51, 2.91, -0.48], "Si84": [-0.91, -3.53, -1.46], "Si83": [-3.47, -0.87, -1.78], "Si96": [3.06, -2.6, -0.08], "O98": [-3.6, 1.82, 0.06], "O105": [3.02, 2.63, 1.0], "O99": [1.91, -3.72, 0.23], "Si78": [3.14, 0.34, -2.81], "Si77": [0.49, 3.1, -2.84], "O101": [-2.12, 3.74, 0.87]}, "PBEsol's initial-state changes of the near atoms' lines, with no hole, eV": {"Si93 2p": -0.98, "Si82 2p": -0.41, "Si87 2p": -0.43, "Si92 2p": -0.53, "O103 1s": -0.44, "Si79 2p": -0.36, "Si74 2p": -0.36, "Si90 2p": -0.31, "Si84 2p": -0.34, "Si83 2p": -0.33, "Si96 2p": -0.31, "O98 1s": -0.3, "O105 1s": -0.16, "O99 1s": -0.29, "Si78 2p": -0.27, "Si77 2p": -0.27, "O101 1s": -0.2}}], "agreement_of_the_functionals_on_the_changes": {"margin": 0.1, "all methods": {"on_each_atom's_sign": {"agree": 2, "disagree": 0, "too_close_to_tell": 1}, "on_each_pair's_order": {"agree": 3, "disagree": 0}}, "r²SCAN against HSE06": {"on_each_atom's_sign": {"agree": 2, "disagree": 0, "too_close_to_tell": 1}, "on_each_pair's_order": {"agree": 3, "disagree": 0}, "mean_difference": 0.0133, "mean_absolute_difference_as_percent_of_the_mean_size": 2.9, "mean_absolute_difference_in_changes_between_atoms_as_percent_of_their_mean_size": 2.7}, "PBEsol against HSE06": {"on_each_atom's_sign": {"agree": 2, "disagree": 0}, "on_each_pair's_order": {"agree": 1, "disagree": 0}, "mean_difference": 0.18, "mean_absolute_difference_as_percent_of_the_mean_size": 17.7, "mean_absolute_difference_in_changes_between_atoms_as_percent_of_their_mean_size": 16.8}}, "median minutes for one hole on 32 CPUs, with each functional starting from the last one's orbitals": {"PBEsol": 7.0, "r²SCAN": 9.3, "HSE06": 54.9}, "run_times": ["single points of the ground state in VASP, in PBEsol, then r²SCAN, then HSE06, 3 runs (288 to 289 atoms): 2,953 to 9,759 s each on 32 vCPUs (AMD EPYC).", "single points with a core hole in VASP, in PBEsol, then r²SCAN, then HSE06, 21 runs (288 to 289 atoms): 2,375 to 17,161 s each on 32 vCPUs (AMD EPYC, Intel Xeon).", "single points with a core hole and no empty bands in VASP, from PBEsol's ground state, in PBEsol, then r²SCAN, 3 runs (289 atoms): 620 to 1,334 s each on 32 vCPUs (AMD EPYC, Intel Xeon).", "single points with a core hole in VASP, in PBEsol, then r²SCAN (288 atoms): 1,276 s on 32 vCPUs (AMD EPYC)."]}